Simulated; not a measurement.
{"formula": "MnRhIr3", "space_group": "Cm", "property": "electric field gradients and quadrupole couplings", "method": {"name": "r²SCAN", "program": "dft", "known_error": "These runs use the DFT code's usual PAW data, as the ground state did."}, "notes": ["The gradients are for atoms at rest. Vzz is the tensor's principal value of largest size. A coupling is the size of eQVzz/h, for the isotope's tabulated quadrupole moment Q (Stone, IAEA, INDC(NDS)-0833, 2021). A site's number counts its element's sites in the structure's order.", "Spin–orbit coupling is left out, which can move the gradients at and beside Ir. In our tests it moved some heavy elements' by next to nothing, and Bi's in Bi₂Se₃ by over half.", "The gradients are those of the magnetic state, whose order, uneven filling of the orbitals or slight distortion can give a site a gradient or an asymmetry that the structure's symmetry forbids. Where it makes a site's atoms differ, the largest is given. An NQR line leaves out the hyperfine field of that order, which would split it.", "The remaining notes are on the crystal's structure and ground state.", "r²SCAN can give a metal moments that are too large, or that the real one lacks, and can choose the wrong order."], "caution": "Some of these results are doubtful; see the notes after them.", "structure": {"cell": {"a": 13.723, "b": 3.835, "c": 5.393, "beta": 100.75}, "sites": [["Mn", "2a", 0, 0, 0], ["Mn", "2a", 0.402, 0, 0.6977], ["Rh", "2a", 0.6015, 0, 0.8021], ["Rh", "2a", 0.8015, 0, 0.3976], ["Ir", "2a", 0.2012, 0, 0.1005], ["Ir", "2a", 0.2017, 0, 0.5997], ["Ir", "2a", 0.4028, 0, 0.1985], ["Ir", "2a", 0.6011, 0, 0.3017], ["Ir", "2a", 0.802, 0, 0.8981], ["Ir", "2a", 1.0016, 0, 0.4998]], "relaxed_in": "r²SCAN", "starting_structure": "a calculated one from the Alexandria database"}, "values": {"sites": {"Mn1": {"Vzz_1e21_V_per_m2": -0.91, "asymmetry": 0.86, "isotope": "55Mn", "quadrupole_coupling_size_MHz": 7.24, "highest_NQR_line_MHz": 1.96}, "Mn2": {"Vzz_1e21_V_per_m2": 1.15, "asymmetry": 0.62, "isotope": "55Mn", "quadrupole_coupling_size_MHz": 9.17, "highest_NQR_line_MHz": 2.58}, "Rh1": {"Vzz_1e21_V_per_m2": -0.69, "asymmetry": 0.69}, "Rh2": {"Vzz_1e21_V_per_m2": -1.29, "asymmetry": 0.55}, "Ir1": {"Vzz_1e21_V_per_m2": -3.36, "asymmetry": 0.3, "Vzz_axis": "at 34° to its shortest bond (to Ir)", "isotope": "191Ir", "quadrupole_coupling_size_MHz": 66.3, "highest_NQR_line_MHz": 33.6}, "Ir2": {"Vzz_1e21_V_per_m2": -2.26, "asymmetry": 0.33, "Vzz_axis": "along c (towards a neighbouring Ir)", "isotope": "191Ir", "quadrupole_coupling_size_MHz": 44.6, "highest_NQR_line_MHz": 22.7}, "Ir3": {"Vzz_1e21_V_per_m2": 6.04, "asymmetry": 0.47, "Vzz_axis": "at 39° to its shortest bond (to Ir)", "isotope": "191Ir", "quadrupole_coupling_size_MHz": 119, "highest_NQR_line_MHz": 61.7}, "Ir4": {"Vzz_1e21_V_per_m2": -4.3, "asymmetry": 0.54, "Vzz_axis": "at 42° to its shortest bond (to Ir)", "isotope": "191Ir", "quadrupole_coupling_size_MHz": 84.9, "highest_NQR_line_MHz": 44.4}, "Ir5": {"Vzz_1e21_V_per_m2": 3.52, "asymmetry": 0.11, "Vzz_axis": "at 45° to its shortest bond (to Mn)", "isotope": "191Ir", "quadrupole_coupling_size_MHz": 69.5, "highest_NQR_line_MHz": 34.8}, "Ir6": {"Vzz_1e21_V_per_m2": -5.31, "asymmetry": 0.73, "Vzz_axis": "along b", "isotope": "191Ir", "quadrupole_coupling_size_MHz": 105, "highest_NQR_line_MHz": 56.9}}}, "ground_state": {"method": "r²SCAN", "program": "dft", "energy_above_hull_meV_per_atom": 20, "magnetic_order": "antiferromagnetic"}, "notes_on_the_results": {"notes": ["By Löwdin's projections in the DFT code, Ir3's d orbitals hold 7.95 electrons, and dxy + dx²−y² − (dxz + dyz)/2 − dz² is −0.02, with z along the axis of Vzz; Ir4's d orbitals hold 7.89 electrons, and dxy + dx²−y² − (dxz + dyz)/2 − dz² is +0.02, with z along the axis of Vzz; Ir6's d orbitals hold 7.96 electrons, and dxy + dx²−y² − (dxz + dyz)/2 − dz² is +0.01, with z along the axis of Vzz. These counts move charge from anions to cations, so they compare only between sites with like neighbours, and to about 0.03 electron. A positive imbalance makes Vzz more positive, but uneven p orbitals, which aren't counted, often outweigh it.", "The gradient at Ir1, Ir2, Ir3, Ir4, Ir5 and Ir6 is less sure than the known error says.", "At Mn1, Mn2, Rh1 and Rh2, a coarser mesh of k-points may change the gradient by up to a quarter, or by 0.04 × 10²¹ V/m² where it is small.", "Where the asymmetry is near 1, Vzz's sign and axis say little."]}, "run_times": {"this_property": ["r²SCAN single point with electric field gradients (20 atoms, 660 k-points, spin-polarised): 3.4 min on 16 vCPUs (Intel Xeon).", "r²SCAN single point with electric field gradients on a coarser k-mesh as a check (20 atoms, 336 k-points, spin-polarised): 4.0 min on 16 vCPUs (Intel Xeon).", "r²SCAN single point (20 atoms, 336 k-points, spin-polarised): 4.4 min on 16 vCPUs (Intel Xeon).", "Together these used 3.1 vCPU-hours."]}}